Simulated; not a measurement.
{"title": "H• breaking the last Ge–Si back bond of (*Si)GeI₃, from the Ge side, on Si(111), with one H on each top Si atom", "sort": "a radical's attack on the last back bond", "process": "chemical etching, by neutral molecules or atoms in a vacuum, with no ions, light or solvent", "equation": "(*Si)GeI₃ + H(g) → *Si• + GeHI₃(g)", "notation": "A star marks an atom that is bound to the rest of the solid, a dot a dangling bond, and (g) one molecule or atom in the gas.", "surface": "Si(111), with one H on each top Si atom. In place of one H, a further Ge atom with I, I and I was bound to the surface.", "molecules": ["H, hydrogen atom"], "series": [{"series": "A radical breaks one of a surface atom's bonds (the surface: Si(111), with one H on each top Si atom; the site: 1; the bond: to *Si (a back bond); the atom's end groups: I₃; the atom's bonds to the solid: 1; the atom that the radical attacks: the reacting one; the added atom: Ge)", "what_changes": "the etchant", "here": "H"}, {"series": "A radical breaks one of a surface atom's bonds (the etchant: H; the surface: Si(111), with one H on each top Si atom; the site: 1; the bond: to *Si (a back bond); the atom's bonds to the solid: 1; the atom that the radical attacks: the reacting one; the added atom: Ge)", "what_changes": "the atom's end groups", "here": "I₃"}], "method": {"slab": "The slab was cut from the bulk crystal, with 3 bilayers and an H-capped back. The lowest bilayer and its H are held. For this record DFT relaxed all but the 27 held atoms of the slab's 75 (GeSi₅₄H₁₇I₃), in a periodic cell of 11.53 by 11.53 Å at 120° (1.15 nm²) that is 27.5 Å high.", "dft": "Plane-wave PAW DFT, with a cutoff of 510 eV (around which the plane waves fade out), a 2×2 mesh of k-points shifted from Γ by 0.5 and 0.5 of a step, Gaussian smearing of 0.01 eV and a dipole correction. Each gas is one molecule in a box, at the same cutoff. Structures were converged on r²SCAN+rVV10's own forces, to 0.03 eV/Å unless a doubt says otherwise, by our optimiser, in which a learned potential only chooses the next point. Each energy is then a single point with a search for lower electronic states, magnetic ones included. The values in HSE06-D3(BJ), rev-vdW-DF2 and RPBE are such single points on r²SCAN+rVV10's structures, and not those methods' own minima or saddles. RPBE has no dispersion term, so can put a state that dispersion binds, as it does a large adsorbed molecule, far too high.", "search": "Paths were searched with the potential PET-MAD (PET-MAD-S 1.6, learned from r²SCAN without spin), with D3(BJ) added. From 1 choice of reacting atoms it relaxed 80 poses with the bonds half made, tried to climb from 2 of them to saddles, and drove the bonds from 26 other starts, and found 0 paths. One of the lowest paths was then tried in DFT. Each saddle has a negative curvature in DFT, and was followed down on both sides. A lower path, or another reaction altogether, may exist. Any barrier between the gas and the path's start wasn't searched for in DFT. Beside those counts, a second search from 22 new starts, with another learned potential, offered DFT one further path. The path that is given came from it. Paths that begin after some other reaction were refused. The lowest product was also sought by a second search, from new starts. In a further try DFT led the etchant to the bond along 1 open line, which PET-MAD had helped to choose. On a line, one of the etchant's atoms was held near points 0.2 Å apart while the rest relaxed roughly, and was then let go. Saddles were sought freely from the humps of any line that ended as asked. Of 1 start, none gave the step's new bonds with no other change, and 1 took the etchant to another atom or bond.", "clusters": "A value “on a cluster” is the slab's in HSE06-D3(BJ), plus the named method's less HSE06-D3(BJ)'s on H10GeI3Si4, which is cut from each structure around the reacting atoms, with H on its 9 cut bonds. A gas is its own cluster. Those runs are the DFT code's, all-electron and scalar-relativistic, with the functionals in x2c-TZVPPall with added diffuse functions, and with no counterpoise correction. CCSD(T) is on restricted Hartree–Fock orbitals, with a frozen core and frozen natural orbitals, in x2c-TZVPPall, and MP2 adds the step to x2c-QZVPPall with diffuse functions, without extrapolating. Whatever the cluster leaves out, such as most of a molecule's binding by dispersion, stays the hybrid's. As a test of the cut, the change from r²SCAN+rVV10 to HSE06-D3(BJ) in the barrier differs by 0.01 eV between cluster and slab, or 3% of that value.", "zero_point_terms": "They are harmonic, from the vibrations of 9 atoms at and around the reacting bonds, with all the others held.", "warnings": "The optimiser's points go through the program's interface for dynamics, which can warn of a trajectory's energy whenever the search jumps to an unrelated structure. A real change of electronic state at a given structure shows against its single point, and is then listed as a doubt."}, "known_errors": ["For five abstractions of H from silanes and germane by H or Br atoms in the gas, whose measured activation energies are 0.03 to 0.22 eV, r²SCAN+rVV10 and HSE06-D3(BJ) gave no barrier, and CCSD(T) on r²SCAN+rVV10's paths was 67% too low, so all missed our mark. The highest step of one atom's removal didn't predict the measured activation energies of eight whole etches of Si and SiO₂, and missed our mark. Three of those, all by halogens or their atoms, had a stage for which no path to a stable product was found, and the other five were off by 0.8 eV on average (about 80%).", "In a random 44 steps with a whole barrier, a harder search from another seed moved that by a mean 0.04 eV (3%), and lowered no highest saddle by over 0.05 eV, but in two it found only a barrier 0.3 or 0.5 eV (5 or 48%) higher. Of eight with a partial or stray path, it lowered one by 1.05 eV (75% of those barriers' mean). Of 11 with no barrier, it gave a saddle in one. ", "Energies are electronic ones, extrapolated to no smearing, with no zero-point, thermal or entropy terms and no spin–orbit coupling. They hold for this slab and coverage, and the slab's size wasn't varied for this case.", "A radical's barrier depends on the side from which it comes, and even a harder search can miss the best side. "], "doubts": ["Semilocal DFT spreads an unpaired electron too widely, which usually lowers a radical's barriers, and can remove them.", "Some of these results are doubtful; see the notes after them."], "reacting_bonds": {"mechanism_searched": "The radical binds to the reacting Ge atom, and the bond parts. An attack on the bond's other atom is another step.", "site_and_mechanism": "directly", "bonds_to_form": ["Ge72–H76"], "bonds_to_break": ["Ge72–Si46"]}, "outcome": "Two saddles were found on the path. The step's largest rise is from the path's end to the products apart.", "values": [{"quantity": "barrier", "definition": "The energy of saddle 1 less that of the path's start. It's the path's largest rise from a minimum to a later saddle. That minimum lies above the reactants apart in ωB97M-V on a cluster, so there the rise from the gas is larger.", "eV": {"r²SCAN+rVV10": 0.2, "CCSD(T) on a cluster": 0.32, "HSE06-D3(BJ)": 0.23, "rev-vdW-DF2": 0.11, "RPBE": 0.19, "ωB97M-V on a cluster": 0.33}, "agreement": "The slab's 3 methods with dispersion span 0.12 eV, or 60% of r²SCAN+rVV10's value.", "zero_point_term_to_add_eV": {"r²SCAN+rVV10": 0.02}}, {"quantity": "saddle's energy from the gas", "definition": "The energy of saddle 1 less that of the reactants apart. It's negative where the saddle lies below the gas's level.", "eV": {"r²SCAN+rVV10": 0.1, "CCSD(T) on a cluster": 0.34, "HSE06-D3(BJ)": 0.21, "rev-vdW-DF2": 0.02, "RPBE": 0.28, "ωB97M-V on a cluster": 0.39}, "agreement": "The slab's 3 methods with dispersion agree on the sign, and span 0.19 eV. RPBE, without dispersion, has the same sign as r²SCAN+rVV10.", "zero_point_term_to_add_eV": {"r²SCAN+rVV10": 0.04}}, {"quantity": "reverse barrier", "definition": "The energy of saddle 1 less that of the path's end. It's the largest such rise on the way back from the path's end.", "eV": {"r²SCAN+rVV10": 1.06, "CCSD(T) on a cluster": 1.19, "HSE06-D3(BJ)": 1.02, "rev-vdW-DF2": 1.0, "RPBE": 1.46, "ωB97M-V on a cluster": 1.27}, "agreement": "The slab's 3 methods with dispersion span 0.06 eV, or 6% of r²SCAN+rVV10's value.", "zero_point_term_to_add_eV": {"r²SCAN+rVV10": -0.16}}, {"quantity": "largest rise", "definition": "Each method's own largest rise from one state to a later one, between the reactants and the products, among the states that it calculated. In r²SCAN+rVV10 it's from the path's end to the products apart.", "eV": {"r²SCAN+rVV10": 0.38, "CCSD(T) on a cluster": 0.61, "HSE06-D3(BJ)": 0.72, "rev-vdW-DF2": 0.42, "RPBE": 0.28, "ωB97M-V on a cluster": 0.64}, "agreement": "The slab's 3 methods with dispersion span 0.34 eV, or 89% of r²SCAN+rVV10's value.", "zero_point_term_to_add_eV": {"r²SCAN+rVV10": 0.0}}, {"quantity": "adsorption energy", "definition": "The energy of the path's start less that of the reactants apart. It's negative where the gas binds, before it reacts. Only places near the reacting sites were searched.", "eV": {"r²SCAN+rVV10": -0.1, "CCSD(T) on a cluster": 0.02, "HSE06-D3(BJ)": -0.02, "rev-vdW-DF2": -0.09, "RPBE": 0.08, "ωB97M-V on a cluster": 0.05}, "agreement": "The slab's 3 methods with dispersion agree on the sign, and span 0.08 eV. RPBE, without dispersion, has the opposite sign to r²SCAN+rVV10. ωB97M-V on a cluster has the opposite sign to r²SCAN+rVV10.", "zero_point_term_to_add_eV": {"r²SCAN+rVV10": 0.02}}, {"quantity": "reaction energy", "definition": "The energy of the products apart less that of the reactants apart. It's negative where the step releases energy. The surface after was relaxed from this path's end, and may not be in its lowest form.", "eV": {"r²SCAN+rVV10": -0.58, "CCSD(T) on a cluster": -0.24, "HSE06-D3(BJ)": -0.09, "rev-vdW-DF2": -0.56, "RPBE": -1.46, "ωB97M-V on a cluster": -0.24}, "agreement": "The slab's 3 methods with dispersion agree on the sign, and span 0.49 eV, or 84% of r²SCAN+rVV10's value. RPBE, without dispersion, has the same sign as r²SCAN+rVV10.", "zero_point_term_to_add_eV": {"r²SCAN+rVV10": 0.19}}, {"quantity": "reaction energy before anything leaves", "definition": "The energy of the path's end less that of the reactants apart.", "eV": {"r²SCAN+rVV10": -0.96, "CCSD(T) on a cluster": -0.85, "HSE06-D3(BJ)": -0.8, "rev-vdW-DF2": -0.98, "RPBE": -1.18, "ωB97M-V on a cluster": -0.88}, "agreement": "The slab's 3 methods with dispersion agree on the sign, and span 0.18 eV, or 19% of r²SCAN+rVV10's value. RPBE, without dispersion, has the same sign as r²SCAN+rVV10.", "zero_point_term_to_add_eV": {"r²SCAN+rVV10": 0.2}}, {"quantity": "desorption energy of what leaves", "definition": "The energy of the products apart less that of the path's end. It includes the surface's relaxation afterwards, and no barrier to it was searched for.", "eV": {"r²SCAN+rVV10": 0.38, "CCSD(T) on a cluster": 0.61, "HSE06-D3(BJ)": 0.72, "rev-vdW-DF2": 0.42, "RPBE": -0.28, "ωB97M-V on a cluster": 0.64}, "agreement": "The slab's 3 methods with dispersion agree on the sign, and span 0.34 eV, or 89% of r²SCAN+rVV10's value. RPBE, without dispersion, has the opposite sign to r²SCAN+rVV10.", "zero_point_term_to_add_eV": {"r²SCAN+rVV10": 0.0}}], "rate_constants": {"about": "log₁₀ of rates in s⁻¹ over one saddle at one site, by harmonic transition-state theory. Each takes its method's energies, and r²SCAN+rVV10's quantum vibrations of the atoms that the zero-point terms cover, with those under 50 cm⁻¹ raised to that. The spread is that of the methods with dispersion. It isn't the whole error, since tunnelling, other paths, anharmonic motion and the other atoms' entropy are left out. None is given where a barrier is too low for the theory, or from a molecule that the method binds by under 3kT. They haven't been checked against measurements, and aren't rates of growth or etching.", "tables": [{"of": "From the gas over saddle 1. It's for a free site and an ideal gas at 1 Torr, and holds while adsorbed molecules mostly desorb again. None is given where they would mostly fill the site.", "rates": [{"celsius": 25, "log10_per_second": {"r²SCAN+rVV10": 3.3, "CCSD(T) on a cluster": -0.8, "HSE06-D3(BJ)": 1.4, "rev-vdW-DF2": 4.6, "RPBE": 0.3, "ωB97M-V on a cluster": -1.6}, "spread_in_decades": 6.2}, {"celsius": 250, "log10_per_second": {"r²SCAN+rVV10": 4.2, "CCSD(T) on a cluster": 1.8, "HSE06-D3(BJ)": 3.1, "rev-vdW-DF2": 4.9, "RPBE": 2.5, "ωB97M-V on a cluster": 1.4}, "spread_in_decades": 3.5}, {"celsius": 600, "log10_per_second": {"r²SCAN+rVV10": 4.7, "CCSD(T) on a cluster": 3.3, "HSE06-D3(BJ)": 4.0, "rev-vdW-DF2": 5.1, "RPBE": 3.6, "ωB97M-V on a cluster": 3.0}, "spread_in_decades": 2.1}]}, {"of": "Backwards from the path's end over saddle 1. The molecule can desorb instead, so this doesn't rank gases by how readily they react.", "rates": [{"celsius": 25, "log10_per_second": {"r²SCAN+rVV10": -2.3, "CCSD(T) on a cluster": -4.5, "HSE06-D3(BJ)": -1.6, "rev-vdW-DF2": -1.4, "RPBE": null, "ωB97M-V on a cluster": -5.8}, "spread_in_decades": 4.4}, {"celsius": 250, "log10_per_second": {"r²SCAN+rVV10": 4.5, "CCSD(T) on a cluster": 3.3, "HSE06-D3(BJ)": 5.0, "rev-vdW-DF2": 5.1, "RPBE": null, "ωB97M-V on a cluster": 2.5}, "spread_in_decades": 2.6}, {"celsius": 600, "log10_per_second": {"r²SCAN+rVV10": 8.3, "CCSD(T) on a cluster": 7.5, "HSE06-D3(BJ)": 8.5, "rev-vdW-DF2": 8.6, "RPBE": null, "ωB97M-V on a cluster": 7.1}, "spread_in_decades": 1.5}]}]}, "notes": ["A separate search over sites and conformers found no product of this equation alone that lies more than 0.05 eV below this path's.", "HSE06-D3(BJ)'s values, and those on a cluster that build on them, are less sure, since the program warned of saddle 2 (dispersion reference change)."], "states": {"about": "All of these are r²SCAN+rVV10's, unless a key names another method. An atom's number is its place in the cell, and a bonded neighbour is any atom within about 1.3 times the sum of the covalent radii, which at a saddle can be a mere contact. Energies count from the surface before the step, with any arriving gas far away. An imaginary wavenumber is from DFT's curvature along a direction that the optimiser's model gave, so its size is a lower limit. Stiff vibrations are the harmonic ones above 1300 cm⁻¹, of the atoms around the reacting bonds alone. Bader's charges are left out where their basins were doubtful, and on a slab with covalent bonds between like atoms, where their signs can mislead. Löwdin's are on another scale, and are too positive by the electrons that their orbitals miss, as their mean shows. Atoms' moments are Hirshfeld's. A slab's gap and edges are those of the whole thin slab at its k-points, surface states and underside included, so they aren't the material's own. Those points omit Γ, so they can overstate even the slab's gap, and serve only to compare states. Where a molecule has no bound empty level, its LUMO is a state of its box. The dipole is the whole cell's, and is positive where its positive end is on top.", "in_order": [{"state": "the surface before the step", "is": "a minimum", "lengths_Å": {"Ge72–Si46": 2.45}, "bonded_neighbours_Å": {"Si46": "Si45 2.36, Si37 2.36, Si43 2.36, Ge72 2.45", "Ge72": "Si46 2.45, I73 2.55, I74 2.55, I75 2.55"}, "loewdin_charges_e": {"Si46": 0.07, "Ge72": 0.29, "mean of all atoms": 0.04}, "gap_eV": {"r²SCAN+rVV10": 1.41, "HSE06-D3(BJ)": 1.84}, "band_edges_from_the_vacuum_eV": {"r²SCAN+rVV10": {"highest_filled": -5.54, "lowest_empty": -4.14}, "HSE06-D3(BJ)": {"highest_filled": -5.79, "lowest_empty": -3.95}}, "dipole_e_Å": -0.32}, {"state": "the arriving gas", "is": "an atom of H", "bonded_neighbours_Å": {"H76": "none"}, "loewdin_charges_e": {"H76": 0.0, "mean of all atoms": 0.0}, "moments_muB": {"molecule": 1.0, "H76": 1.0}}, {"state": "the path's start", "is": "a minimum", "energy_eV": -0.1, "lengths_Å": {"Ge72–H76": 3.12, "Ge72–Si46": 2.45}, "bonded_neighbours_Å": {"Si46": "Si37 2.36, Si45 2.36, Si43 2.36, Ge72 2.45", "Ge72": "Si46 2.45, I75 2.55, I74 2.55, I73 2.55", "H76": "none"}, "loewdin_charges_e": {"Si46": 0.07, "Ge72": 0.28, "H76": -0.04, "mean of all atoms": 0.04}, "moments_muB": {"cell": 1.0, "H76": 0.82}, "gap_eV": {"r²SCAN+rVV10": 1.4, "HSE06-D3(BJ)": 1.83}, "dipole_e_Å": -0.36}, {"state": "saddle 1", "is": "a saddle", "energy_eV": 0.1, "lengths_Å": {"Ge72–H76": 2.08, "Ge72–Si46": 2.5}, "angles_deg": {"Si46–Ge72–H76": 180}, "imaginary_wavenumber_per_cm": 526, "bonded_neighbours_Å": {"Si46": "Si37 2.36, Si45 2.36, Si43 2.36, Ge72 2.50", "Ge72": "Si46 2.50, I73 2.57, I75 2.57, I74 2.57", "H76": "none"}, "loewdin_charges_e": {"Si46": 0.07, "Ge72": 0.28, "H76": -0.02, "mean of all atoms": 0.04}, "moments_muB": {"cell": 1.0, "H76": 0.53, "I74": 0.12, "I75": 0.12, "I73": 0.12}, "gap_eV": {"r²SCAN+rVV10": 1.22, "HSE06-D3(BJ)": 1.68}, "dipole_e_Å": -0.26}, {"state": "intermediate 1", "is": "a minimum", "energy_eV": -0.07, "lengths_Å": {"Ge72–H76": 1.62, "Ge72–Si46": 2.5}}, {"state": "saddle 2", "is": "a saddle", "energy_eV": 0.04, "lengths_Å": {"Ge72–H76": 1.53, "Ge72–Si46": 2.93}, "angles_deg": {"Si46–Ge72–H76": 180}, "imaginary_wavenumber_per_cm": 150, "stiff_vibrations_per_cm": [2071], "bonded_neighbours_Å": {"Si46": "Si43 2.37, Si45 2.38, Si37 2.38, Ge72 2.93", "Ge72": "H76 1.53, I75 2.60, I74 2.60, I73 2.60, Si46 2.93", "H76": "Ge72 1.53"}, "loewdin_charges_e": {"Si46": 0.07, "Ge72": 0.3, "H76": -0.01, "mean of all atoms": 0.04}, "moments_muB": {"cell": 1.0, "Si46": 0.16}, "gap_eV": {"r²SCAN+rVV10": 0.02, "HSE06-D3(BJ)": 0.1}, "dipole_e_Å": -0.58}, {"state": "the path's end", "is": "a minimum", "energy_eV": -0.96, "lengths_Å": {"Ge72–H76": 1.52, "Ge72–Si46": 4.74}, "stiff_vibrations_per_cm": [2135], "bonded_neighbours_Å": {"Si46": "Si37 2.33, Si45 2.33, Si43 2.33", "Ge72": "H76 1.52, I74 2.50, I73 2.50, I75 2.50", "H76": "Ge72 1.52"}, "loewdin_charges_e": {"Si46": 0.02, "Ge72": 0.43, "H76": 0.0, "mean of all atoms": 0.04}, "moments_muB": {"cell": 1.0, "Si46": 0.57}, "gap_eV": {"r²SCAN+rVV10": 1.08, "HSE06-D3(BJ)": 1.47}, "dipole_e_Å": 0.16}, {"state": "the surface after the step", "is": "a minimum", "bonded_neighbours_Å": {"Si46": "Si37 2.33, Si45 2.33, Si43 2.33"}, "loewdin_charges_e": {"Si46": 0.03, "mean of all atoms": 0.04}, "moments_muB": {"cell": 1.0, "Si46": 0.59}, "gap_eV": {"r²SCAN+rVV10": 1.12, "HSE06-D3(BJ)": 1.5}, "band_edges_from_the_vacuum_eV": {"r²SCAN+rVV10": {"highest_filled": -5.05, "lowest_empty": -3.93}, "HSE06-D3(BJ)": {"highest_filled": -5.28, "lowest_empty": -3.78}}, "dipole_e_Å": 0.0}, {"state": "the leaving gas", "is": "a molecule of GeHI₃", "lengths_Å": {"Ge72–H76": 1.52}, "stiff_vibrations_per_cm": [2138], "bonded_neighbours_Å": {"Ge72": "H76 1.52, I74 2.51, I73 2.51, I75 2.51", "H76": "Ge72 1.52"}, "loewdin_charges_e": {"Ge72": 0.45, "H76": -0.01, "mean of all atoms": 0.05}, "homo_lumo_gap_eV": {"r²SCAN+rVV10": 3.37, "HSE06-D3(BJ)": 4.08}}]}, "structures": {"about": "Positions in Å of the reacting groups and the atoms that hold them, with the vacuum along +z. The minima and saddles are r²SCAN+rVV10's. The slab is periodic in its plane, so two bonded atoms may be printed a cell apart.", "the path's start": "Si37 5.78 5.56 13.81; Si43 1.91 5.56 13.81; Si45 3.85 2.20 13.81; Si46 3.84 4.44 14.56; Ge72 3.85 4.44 17.01; I73 3.85 6.76 18.06; I74 1.84 3.28 18.06; I75 5.85 3.28 18.06; H76 3.84 4.46 20.13", "saddle 1": "Si37 5.78 5.55 13.83; Si43 1.91 5.55 13.83; Si45 3.85 2.21 13.83; Si46 3.84 4.44 14.61; Ge72 3.85 4.44 17.11; I73 3.84 6.86 17.98; I74 1.75 3.23 17.97; I75 5.94 3.23 17.97; H76 3.84 4.45 19.19", "saddle 2": "Si37 5.75 5.54 13.88; Si43 1.95 5.54 13.89; Si45 3.85 2.24 13.88; Si46 3.85 4.44 14.78; Ge72 3.86 4.44 17.72; I73 3.85 7.04 17.67; I74 1.60 3.14 17.67; I75 6.10 3.13 17.68; H76 3.85 4.44 19.25", "the path's end": "Si37 5.77 5.55 13.79; Si43 1.92 5.55 13.79; Si45 3.85 2.22 13.79; Si46 3.85 4.44 14.50; Ge72 3.84 4.41 19.24; I73 3.84 6.77 18.40; I74 1.80 3.22 18.43; I75 5.90 3.22 18.43; H76 3.84 4.42 20.76"}, "notes_on_the_results": {"doubts": ["The program warned of the electronic state or energy of the path's end (changed spin)."]}, "run_times": ["relaxations with the learned potential PET-MAD and D3(BJ) (75 atoms): 27 s on 8 vCPUs (Intel Xeon).", "r²SCAN+rVV10 relaxation, with the learned potential PET-MAD choosing the steps, 7 runs (71 to 76 atoms): 32 to 165 s each on 16 vCPUs (AMD EPYC, Intel Xeon).", "r²SCAN+rVV10 single point, with a search for lower electronic states, 12 runs (71 to 76 atoms): 50 to 582 s each on 16 vCPUs (AMD EPYC, Intel Xeon).", "search for the step's paths with the learned potential PET-MAD and D3(BJ) (76 atoms): 1,090 s on 16 vCPUs (AMD EPYC).", "starts for a second search with the learned potential PET-MAD and D3(BJ) (76 atoms): 57 s on 8 vCPUs (Intel Xeon).", "searches for saddles and their ends with a learned potential, and not DFT (76 atoms): 93 s on one shared H100.", "single points on a second search's paths with the learned potential PET-MAD and D3(BJ) (76 atoms): 33 s on 4 vCPUs (Intel Xeon).", "r²SCAN+rVV10 relaxation of a molecule in the DFT code, with the learned potential PET-MAD choosing the steps, 3 runs (1 to 5 atoms): 36 to 48 s each on 8 vCPUs (AMD EPYC, Intel Xeon).", "r²SCAN+rVV10 single point of a molecule in the DFT code, with a search for lower electronic states, 3 runs (1 to 5 atoms): 39 to 170 s each on 8 vCPUs (AMD EPYC, Intel Xeon).", "r²SCAN+rVV10 search for saddles and their ends in the DFT code, with the learned potential PET-MAD choosing the steps (76 atoms): 6,010 s on 16 vCPUs (Intel Xeon).", "search for the lowest product with the learned potential PET-MAD and D3(BJ) (76 atoms): 81 s on 16 vCPUs (AMD EPYC).", "first guesses at the step's saddles with the learned potential PET-MAD and D3(BJ) (76 atoms): 76 s on 16 vCPUs (AMD EPYC).", "relaxations with a learned potential, and not DFT (71 atoms): 4 s on one shared H100.", "checks of the proposed structures with the learned potential PET-MAD and D3(BJ) (76 atoms): 44 s on 8 vCPUs (AMD EPYC).", "rev-vdW-DF2 single point of a molecule in the DFT code, with a search for lower electronic states, 2 runs (1 to 5 atoms): 11 to 113 s each on 8 vCPUs (AMD EPYC, Intel Xeon).", "RPBE single point of a molecule in the DFT code, with a search for lower electronic states, 2 runs (1 to 5 atoms): 8 to 41 s each on 8 vCPUs (AMD EPYC, Intel Xeon).", "HSE06-D3(BJ) single point of a molecule in the DFT code, with a search for lower electronic states, 2 runs (1 to 5 atoms): 8 to 80 s each on 8 vCPUs (AMD EPYC, Intel Xeon).", "rev-vdW-DF2 single point, with a search for lower electronic states (75 atoms): 109 s on 16 vCPUs (Intel Xeon).", "RPBE single point, with a search for lower electronic states (75 atoms): 80 s on 16 vCPUs (Intel Xeon).", "HSE06-D3(BJ) single point, with a search for lower electronic states (75 atoms): 681 s on 16 vCPUs (Intel Xeon).", "rev-vdW-DF2 single points on 5 structures in the DFT code, with a search for lower electronic states (76 atoms): 1,307 s on 16 vCPUs (Intel Xeon).", "RPBE single points on 5 structures in the DFT code, with a search for lower electronic states (76 atoms): 310 s on 16 vCPUs (AMD EPYC).", "HSE06-D3(BJ) single points on 5 structures in the DFT code, with a search for lower electronic states (76 atoms): 3,730 s on 16 vCPUs (Intel Xeon).", "r²SCAN+rVV10 force constants by finite differences in the DFT code, 6 runs (71 to 76 atoms): 249 to 4,010 s each on 16 vCPUs (AMD EPYC, Intel Xeon).", "r²SCAN+rVV10 force constants by finite differences in the DFT code, 2 runs (1 to 5 atoms): 29 to 248 s each on 8 vCPUs (AMD EPYC, Intel Xeon).", "search for open lines to the bond with the learned potential PET-MAD and D3(BJ) (76 atoms): 239 s on 16 vCPUs (AMD EPYC).", "r²SCAN+rVV10 search for a direct attack in the DFT code, with the learned potential PET-MAD choosing the steps (76 atoms): 1,280 s on 16 vCPUs (Intel Xeon).", "single points of a molecule or a capped cluster in HSE06-D3(BJ), ωB97M-V, r²SCAN+rVV10, in a triple-zeta basis, in the DFT code, 8 runs (1 to 18 atoms): 4 to 262 s each on 8 vCPUs (AMD EPYC, Intel Xeon).", "CCSD(T) of a molecule or a capped cluster in a triple-zeta basis, with MP2 in a quadruple-zeta one, in the DFT code, 5 runs (17 to 18 atoms): 97 to 1,281 s each on 32 vCPUs (AMD EPYC, Intel Xeon).", "CCSD(T) of a molecule or a capped cluster in a triple-zeta basis, with MP2 in a quadruple-zeta one, in the DFT code, 2 runs (1 to 13 atoms): 3 to 208 s each on 8 vCPUs (AMD EPYC).", "CCSD(T) of a molecule or a capped cluster in a triple-zeta basis, with MP2 in a quadruple-zeta one, in the DFT code (5 atoms): 113 s on 16 vCPUs (Intel Xeon)."]}